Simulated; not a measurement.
{"reaction": "AlH2(iBu) → AlH3 + Me2C=CH2", "what": "β-Hydride elimination from iBu in dihydrido(isobutyl)aluminium, in the gas", "ligands": {"iBu": "isobutyl"}, "about": "Each species is calculated as one uncharged molecule in vacuum, in its lowest form found, whatever its form in a real solid, liquid or vapour. Molecules are chosen to fill series, and some have never been made.", "series": ["β-Hydride elimination from iBu in MH2(iBu), in the gas", "β-Hydride elimination from X in AlH2X, in the gas", "β-Hydride elimination from iBu in Al(iBu)Z2, in the gas"], "method": {"program": "The DFT code, in Gaussian basis sets, with all electrons and scalar relativity (X2C).", "structures": "Shapes, conformers and spins were searched with the learned potential OrbMol-v2. The lowest few of each spin were then relaxed in PBE0-D3(BJ), which also gave the harmonic vibrations. That used x2c-TZVPPall on C and H, and the energies' basis on other atoms.", "energies": "Single points on those structures, each with a search for lower electronic states, in x2c-TZVPPall (quadruple zeta from K on) with added diffuse functions, and with no counterpoise correction. Open shells are unrestricted, and so is a singlet where that lowers it. Each species has the spin that is lowest in ωB97M-V, which is the main method. ωB97M(2) is a double hybrid.", "CCSD(T)": "On restricted Hartree–Fock orbitals, in x2c-TZVPPall, plus MP2's change on going to x2c-QZVPPall with added diffuse functions. Hf to Hg instead have cc-pwCVTZ-PP and cc-pwCVQZ-PP, with core potentials. The valence is correlated, with any shells just under it, and the rest is frozen. It isn't extrapolated to a complete basis.", "thermal_terms": "An ideal gas at 1 bar, of rigid rotors with PBE0-D3(BJ)'s unscaled harmonic vibrations. The entropy of modes under about 100 cm⁻¹ is damped by Grimme's formula. Only one conformer counts, so entropies and free energies of floppy molecules are rough. All the methods share these terms, and the spin–orbit shift.", "charges_and_bond_orders": "Intrinsic charges and spin populations come from the DFT code's own form of intrinsic atomic orbitals, and bond orders are Wiberg–Mayer indices in similar orbitals.", "spin_orbit_coupling": "Only degenerate radicals' first-order lowering is counted, from their PBE0 orbitals, or for a free atom from the DFT code's built-in PBE atom."}, "check_against_measurements": "This kind of step is unchecked, as the check had no such case. On 16 measured enthalpies of reductive elimination (of H2, CH4, SiH4 or a halogen, mostly from groups 13 and 14), ωB97M-V is off by a mean of 11 kJ/mol (3.7%), and passes the marks that were set beforehand.", "check_of_the_search": "Of 139 random reactions that were searched again, with 2.5 times the effort and other random starts, 0 of 263 species and 2 of 32 saddles came out over 4 kJ/mol lower. The largest fall in a barrier was 41 kJ/mol (13%). The reaction enthalpies moved by a mean of 0.1 kJ/mol (0.04%). That leaves out 1 whose repeat hadn't ended.", "products_less_reactants": {"enthalpy_at_298_K_kJ_per_mol": {"ωB97M-V": 103.6, "PBE0-D3(BJ)": 112.8, "r²SCAN-D4": 104.8, "ωB97M(2)": 102.7, "CCSD(T)": 99.3}, "agreement": "The 5 values agree on its sign. They span 13 kJ/mol, or 13% of ωB97M-V's.", "its_parts_kJ_per_mol": {"ωB97M-V electronic energy": 120.2, "spin–orbit shift": 0.0, "PBE0-D3(BJ) zero-point energy": -20.0, "heating to 298 K": 3.4}, "PBE0-D3(BJ)_entropy_at_298_K_J_per_mol_K": 142, "ωB97M-V_Gibbs_energy_at_1_bar_kJ_per_mol": {"298 K": 61, "500 K": 32, "700 K": 2}, "D3(BJ)_dispersion's_part_of_PBE0's_value_kJ_per_mol": 9.6}, "barrier": {"path": "One step, in the reactant's spin, in which a hydrogen moves from the ligand's β carbon to the centre, through a four-membered ring. No other mechanism was searched, and one may be faster.", "search": "It's the lowest found in 16 tries with the learned potential OrbMol-v2, refined in PBE0-D3(BJ). Only the potential's own saddle, which lies close by, was followed downhill to both sides.", "check_against_measurements": "A check on 9 measured activation energies (of β-hydride elimination from alkyls of B, Al and Ga, and of the decay of SiH4, Si2H6 and GeH4) missed its marks, as only 5 gave a saddle in PBE0. With ωB97M-V added for such saddles, 9 of the same cases give one, and ωB97M-V is off by a mean of 10 kJ/mol (6.3%), and most on Si2H6, whose saddle lies under its products. Its changes between like molecules are 83% off, and too few are clear for a verdict.", "notes": ["In enthalpy the saddle lies below the separate products, so parting those takes more than this barrier."], "from_the_separate_reactants_to_the_saddle_without_tunnelling": {"enthalpy_at_298_K_kJ_per_mol": {"ωB97M-V": 93.5, "PBE0-D3(BJ)": 85.5, "r²SCAN-D4": 71.9, "ωB97M(2)": 97.7, "CCSD(T)": 98.0}, "agreement": "The 5 values agree on its sign. They span 26 kJ/mol, or 28% of ωB97M-V's.", "its_parts_kJ_per_mol": {"ωB97M-V electronic energy": 106.1, "spin–orbit shift": 0.0, "PBE0-D3(BJ) zero-point energy": -10.6, "heating to 298 K": -2.0}, "PBE0-D3(BJ)_entropy_at_298_K_J_per_mol_K": -17, "ωB97M-V_Gibbs_energy_at_1_bar_kJ_per_mol": {"298 K": 98, "500 K": 101, "700 K": 103}, "D3(BJ)_dispersion's_part_of_PBE0's_value_kJ_per_mol": -1.0}, "saddle_in_PBE0-D3(BJ)": {"imaginary_wavenumber_cm⁻¹": 676, "breaking": [{"bond": "C–H", "length_Å": 1.746, "order": 0.25}, {"bond": "Al–C", "length_Å": 2.104, "order": 0.49}], "forming": [{"bond": "Al–H", "length_Å": 1.658, "order": 0.57}], "moving_hydrogen's_intrinsic_charge_e": -0.16, "centre's_intrinsic_charge_e": 0.6, "atoms_Å": "Al 0.000 0.000 0.000; H -0.042 1.580 -0.136; H -1.212 -1.010 0.166; C 3.221 -0.048 0.011; C 2.076 -0.972 -0.280; C 2.175 -2.359 0.280; C 1.320 -0.766 -1.449; H 2.984 0.980 -0.265; H 3.510 -0.077 1.061; H 4.073 -0.371 -0.595; H 1.173 -0.402 1.102; H 1.231 -2.895 0.187; H 2.928 -2.901 -0.300; H 2.479 -2.354 1.326; H 0.834 -1.619 -1.907; H 1.591 0.055 -2.102"}}, "rates": {"method": "Transition-state theory for this one path, with no tunnelling or recrossing. It's capped where the step or its reverse would outrun the collisions of hard spheres 5 Å across. It's the forward rate alone, in the high-pressure limit, so a small molecule at a reactor's pressure can be far slower, and a surface far faster. The rates aren't checked against measurements, and an error of 10 kJ/mol changes one 8-fold at 300 °C. The methods share their entropies, whose error can be tenfold too, and isn't in the spread.", "200 °C": {"log10_of_the_rate_per_s": {"ωB97M-V": 1.9, "PBE0-D3(BJ)": 2.8, "r²SCAN-D4": 4.3, "ωB97M(2)": 1.4, "CCSD(T)": 1.4}, "spread_across_methods_in_powers_of_ten": 2.9, "in_ωB97M-V": {"set_by": "the saddle", "ΔH_kJ_per_mol": 93, "log10_of_the_prefactor_of_exp(−ΔH/RT)_per_s": 12.2}}, "300 °C": {"log10_of_the_rate_per_s": {"ωB97M-V": 3.8, "PBE0-D3(BJ)": 4.5, "r²SCAN-D4": 5.8, "ωB97M(2)": 3.4, "CCSD(T)": 3.4}, "spread_across_methods_in_powers_of_ten": 2.4, "in_ωB97M-V": {"set_by": "the saddle", "ΔH_kJ_per_mol": 93, "log10_of_the_prefactor_of_exp(−ΔH/RT)_per_s": 12.3}}, "400 °C": {"log10_of_the_rate_per_s": {"ωB97M-V": 5.1, "PBE0-D3(BJ)": 5.8, "r²SCAN-D4": 6.8, "ωB97M(2)": 4.8, "CCSD(T)": 4.8}, "spread_across_methods_in_powers_of_ten": 2.0, "in_ωB97M-V": {"set_by": "the saddle", "ΔH_kJ_per_mol": 93, "log10_of_the_prefactor_of_exp(−ΔH/RT)_per_s": 12.3}}}, "species": [{"species": "AlH2(iBu)", "name": "dihydrido(isobutyl)aluminium", "formula": "C4H11Al", "spin": "singlet", "starts_relaxed": {"by the learned potential": 32, "by DFT, until clearly higher": 3}, "in_PBE0-D3(BJ)": {"bonds_to_the_centre": [{"ligand": "H", "count": 2, "distances_Å": {"Al–H": 1.59}, "bond_order": 0.93, "relaxed_force_constant_N_per_m": 206, "ligand's_intrinsic_charge_e": -0.23}, {"ligand": "iBu", "count": 1, "distances_Å": {"Al–C": 1.962}, "bond_order": 0.85, "relaxed_force_constant_N_per_m": 218, "ligand's_intrinsic_charge_e": -0.34}], "angles_degrees": {"C–Al–H": [118, 124], "H–Al–H": [118]}, "centre's_charge_e": {"intrinsic": 0.8, "Bader": 2.24}, "dipole_moment_D": 1.02, "highest_filled_level_eV": -7.48, "orbital_gap_eV": 6.21, "zero_point_energy_kJ_per_mol": 351.4, "entropy_at_298_K_J_per_mol_K": 355, "strongest_harmonic_infrared_bands_[cm⁻¹,km/mol]": [[698, 156], [795, 288], [1897, 421], [3100, 74], [3114, 61]], "atoms_Å": "Al 0.000 0.000 0.000; H -1.290 0.270 -0.889; H 0.367 -1.505 0.359; C 3.327 0.465 0.690; C 2.298 1.292 1.448; C 1.933 0.625 2.765; C 1.055 1.544 0.593; H 3.608 0.946 -0.250; H 4.236 0.322 1.278; H 2.929 -0.528 0.456; H 2.761 2.259 1.684; H 1.207 1.220 3.324; H 1.495 -0.364 2.590; H 2.811 0.485 3.400; H 1.326 2.101 -0.315; H 0.361 2.212 1.122"}}, {"species": "AlH3", "name": "aluminium trihydride", "formula": "H3Al", "spin": "singlet", "starts_relaxed": {"by the learned potential": 16, "by DFT, until clearly higher": 3}, "in_PBE0-D3(BJ)": {"bonds_to_the_centre": [{"ligand": "H", "count": 3, "distances_Å": {"Al–H": 1.584}, "bond_order": 0.93, "relaxed_force_constant_N_per_m": 212, "ligand's_intrinsic_charge_e": -0.23}], "angles_degrees": {"H–Al–H": [120]}, "centre's_charge_e": {"intrinsic": 0.7, "Bader": 2.22}, "dipole_moment_D": 0.0, "highest_filled_level_eV": -8.57, "orbital_gap_eV": 6.8, "zero_point_energy_kJ_per_mol": 48.1, "entropy_at_298_K_J_per_mol_K": 208, "strongest_harmonic_infrared_bands_[cm⁻¹,km/mol]": [[702, 324], [785, 414], [1927, 516]], "atoms_Å": "Al 0.000 0.000 0.000; H 0.311 0.949 -1.230; H 1.128 -0.303 1.071; H -1.438 -0.645 0.160"}}, {"species": "Me2C=CH2", "name": "isobutene", "formula": "C4H8", "smiles": "C=C(C)C", "spin": "singlet"}], "run_times": ["search over shapes, conformers and spins, with the learned potential OrbMol-v2, 3 runs (4 to 16 atoms): 11 to 86 s each on 4 vCPUs (AMD EPYC, Intel Xeon).", "PBE0-D3(BJ) relaxations and vibrations, in the DFT code, 3 runs (4 to 16 atoms): 16 to 209 s each on 4 vCPUs (AMD EPYC).", "single points in four functionals, with PBE0's charges and bond orders, in the DFT code, 4 runs (4 to 16 atoms): 12 to 140 s each on 4 vCPUs (AMD EPYC).", "CCSD(T) in a triple-zeta basis, and MP2 in a quadruple-zeta one, in the DFT code, 2 runs (16 atoms): 51 to 67 s each on 16 vCPUs (AMD EPYC, Intel Xeon).", "CCSD(T) in a triple-zeta basis, and MP2 in a quadruple-zeta one, in the DFT code (4 atoms): 5 s on 4 vCPUs (AMD EPYC).", "CCSD(T) in a triple-zeta basis, and MP2 in a quadruple-zeta one, in the DFT code (12 atoms): 16 s on 8 vCPUs (AMD EPYC).", "search for the saddle point, with the learned potential OrbMol-v2 (16 atoms): 226 s on 4 vCPUs (AMD EPYC).", "PBE0-D3(BJ) saddle search and vibrations, in the DFT code (16 atoms): 111 s on 4 vCPUs (AMD EPYC)."]}